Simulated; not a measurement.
{"formula": "NH4N2SO2F5", "space_group": "P2_1/m", "property": "band gap", "method": {"name": "HSE06, without phonons or spin–orbit coupling, but for the values that name the coupling", "program": "dft", "known_error": "In our tests on crystals of molecules or rare-gas atoms, HSE06's gap was 2 to 4.6 eV narrower than our G₀W₀'s and 3.8 narrower than one measured band gap, though 0.3 above one edge of absorption."}, "notes": ["HSE06's band edges were sought on its k-mesh, at points where the ground state's bands lie at or near their edges, and where its own levels pointed to a narrower gap. So a place that symmetry doesn't fix is usually taken from those bands, and is only rough.", "Coordinates of k are in the reciprocal axes of the conventional cell."], "values": {"band_gap_eV": 5.59, "gap_type": "indirect", "valence_top_at": "Γ", "conduction_bottom_at": "near k = (0, 0.39, 0)", "least_direct_gap_eV": 5.68, "least_direct_gap_at": "near k = (0, 0.39, 0)", "band_gap_with_spin_orbit_eV": 5.59}, "structure": {"cell": {"a": 5.141, "b": 5.399, "c": 10.792, "beta": 100.79}, "sites": [["N", "2e", 0.0055, 0.25, 0.4075], ["N", "2e", 0.5316, 0.25, 0.6458], ["N", "2e", 0.7891, 0.25, 0.3208], ["H", "2e", 0.3368, 0.25, 0.5998], ["H", "2e", 0.6552, 0.25, 0.5806], ["H", "4f", 0.4333, 0.5942, 0.3003], ["S", "2e", 0.8184, 0.25, 0.1656], ["O", "2e", 0.2364, 0.25, 0.3885], ["O", "2e", 0.9659, 0.25, 0.5198], ["F", "2e", 0.8198, 0.25, 0.0186], ["F", "4f", 0.0391, 0.0366, 0.1791], ["F", "4f", 0.4078, 0.5417, 0.8608]], "relaxed_in": "r²SCAN+rVV10", "starting_structure": "a measured one from the Crystallography Open Database"}, "ground_state": {"method": "r²SCAN+rVV10", "program": "dft", "energy_above_hull_meV_per_atom": 381, "band_gap_eV": 4.29, "magnetic_order": "none"}, "notes_on_the_results": {"notes": ["Spin–orbit coupling doesn't change the gap in r²SCAN on this structure, and so is taken not to change HSE06's.", "The remaining notes are on the crystal's structure and ground state.", "Its volume ends 6% smaller than in the measured structure from which it began. The calculation leaves out thermal and zero-point expansion."]}, "run_times": {"this_property": ["HSE06 single point with band energies (30 atoms, 24 k-points, bands at 6 k-points): 19 s on 16 vCPUs (AMD EPYC).", "r²SCAN single point (30 atoms, 36 k-points): 8 s on 4 vCPUs (AMD EPYC).", "r²SCAN single point (30 atoms, 144 k-points): 9 s on 16 vCPUs (AMD EPYC).", "r²SCAN single point with band energies, 2 runs (30 atoms, 36 k-points): 7 s (bands at 18 k-points) and 12 s (bands at 95 k-points) on 16 vCPUs (AMD EPYC).", "r²SCAN+SOC single point with band energies (30 atoms, 36 k-points, with a search for the band edges over many further k-points): 14 s on 16 vCPUs (AMD EPYC).", "Together these used 17 vCPU-minutes.", "Of these, the runs added for a study of the band edges with spin–orbit coupling (methods run: r²SCAN, r²SCAN+SOC) used 12 vCPU-minutes.", "A calculation may also rest on runs that weren't added for it."]}}